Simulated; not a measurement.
{"title": "PH₃(g) → PH₂* + H*, at two bonded surface atoms (bare Ga and bare P) on In₀.₅Ga₀.₅P(110)", "sort": "dissociative adsorption", "process": "epitaxy on In₀.₅Ga₀.₅P from the vapour, or its doping, pretreatment or contamination", "equation": "PH₃(g) → PH₂* + H*", "surface": "In₀.₅Ga₀.₅P(110): unreconstructed, and the face of cleavage rather than the usual one of growth. It is clean. The site is two bonded surface atoms (Ga and P), which are bare. In the equation, * marks a group on the surface.", "molecules": ["phosphine"], "series": [{"series": "dissociative adsorption, as the crystal changes (reaction: PH₃(g) → PH₂* + H*; face: (110); cover of the other sites: none; site: two bonded surface atoms)", "what_changes": "the crystal", "here": "In₀.₅Ga₀.₅P, at two bonded surface atoms (bare Ga and bare P)"}, {"series": "dissociative adsorption, as the reaction changes (crystal: In₀.₅Ga₀.₅P; face: (110); cover of the other sites: none; at two bonded surface atoms (bare Ga and bare P))", "what_changes": "the reaction", "here": "PH₃(g) → PH₂* + H*"}], "method": {"slab": "The slab has 5 atomic layers, and was built at the weighted mean of the r²SCAN+rVV10 lattice constants of GaP and InP. Its atoms are in one fixed random arrangement, apart from the site's, and other arrangements would give other values. Its lowest layer is held, as is the underside's ending of H. The top's reconstruction and cover were chosen, and weren't tested against others. For this record DFT relaxed all but the 24 held atoms of the slab's 72 (Ga₁₅In₁₅P₃₀H₁₂), in a periodic cell of 12.01 by 11.32 Å at 90° (1.36 nm²) that is 25 Å high.", "dft": "Plane-wave PAW DFT in our DFT code, with a cutoff of 510 eV (around which the plane waves fade out), a 2×2 mesh of k-points shifted from Γ by 0.5 and 0.5 of a step, Gaussian smearing of 0.02 eV and a dipole correction. Each gas is one molecule in a box, at the same cutoff. Structures were converged on r²SCAN+rVV10's own forces, to 0.03 eV/Å unless a doubt says otherwise, by our optimiser, in which a learned potential only chooses the next point. Each energy is then a single point with a search for lower electronic states, magnetic ones included. The values in HSE06-D3(BJ), rev-vdW-DF2, RPBE and ωB97M-V are such single points on r²SCAN+rVV10's structures, and not those methods' own minima or saddles. RPBE has no dispersion term, so can put a state that dispersion binds, as it does a large adsorbed molecule, far too high.", "search": "Paths were searched with the potential PET-MAD (PET-MAD-S 1.6, learned from r²SCAN without spin), with D3(BJ) added. From 2 choices of reacting atoms it relaxed 110 poses with the bonds half made, tried to climb from 16 of them to saddles, and drove the bonds from 10 other starts, and found 18 paths, repeats included. The choices were of these sorts: PH₂ goes to the Ga atom and H to the P atom; PH₂ goes to the P atom and H to the Ga atom. 3 of the lowest paths were then tried in DFT. The record gives one that runs downhill from the gas if there is one, and otherwise the lowest, preferring those without side reactions. Each saddle has a negative curvature in DFT, and was followed down on both sides. A lower path, or another reaction altogether, may exist. Any barrier between the gas and the path's start wasn't searched for in DFT.", "zero_point_terms": "They are harmonic, from the vibrations of 10 atoms at and around the reacting bonds, with all the others held. Each is for r²SCAN+rVV10's own states, and needn't suit a method whose value is between others.", "warnings": "The optimiser's points go through the program's interface for dynamics, which can warn of a trajectory's energy whenever the search jumps to an unrelated structure. A real change of electronic state at a given structure shows against its single point, and is then listed as a doubt."}, "known_errors": ["This sort of step missed our check against measurements. Against 3 measured activation energies of hydrides' and HCl's sticking on Si(001) and Ge(001), with zero-point terms added and the lowest of our mechanisms for each, r²SCAN+rVV10 was off by 0.33 eV on average (98% of their mean size), and too low in each. On the same structures the error was 0.26 eV (77%) in HSE06-D3(BJ), 0.21 eV (62%) in rev-vdW-DF2, 0.19 eV (57%) in RPBE. An apparent activation energy of sticking is only a rough measure of the saddle's energy from the gas.", "In 94 random steps of this kind, a second search with two to four times the tries found a path more than 0.1 eV lower, or one with no barrier, in 6, where barriers averaged 1.0 eV. Six slower ones hadn't ended, and neither search can find a mechanism that wasn't among its routes.", "On our structures, mostly of non-metals, VASP's single points repeated 133 of r²SCAN+rVV10's barriers to 0.008 eV on average (1% of their mean size), and 159 reaction energies to 0.012 eV (1%). A finer k-mesh moved such values by under 0.01 eV on average (under 1%), and by 0.17 eV at most.", "Energies are electronic ones, extrapolated to no smearing, with no zero-point, thermal or entropy terms and no spin–orbit coupling. They hold for this slab and coverage, and the slab's size wasn't varied for this case."], "reacting_bonds": {"site_and_mechanism": "PH₂ goes to the Ga atom and H to the P atom", "bonds_to_form": ["P73–Ga8", "H74–P4"], "bonds_to_break": ["P73–H74"]}, "outcome": "One saddle was found on the path.", "values": [{"quantity": "barrier", "definition": "The energy of the saddle less that of the path's start.", "eV": {"r²SCAN+rVV10": 1.19, "HSE06-D3(BJ)": 1.25, "rev-vdW-DF2": 1.15, "RPBE": 1.13, "ωB97M-V": 1.52}, "agreement": "The slab's 4 methods with dispersion span 0.37 eV, or 31% of r²SCAN+rVV10's value.", "zero_point_term_to_add_eV": {"r²SCAN+rVV10": -0.11}}, {"quantity": "saddle's energy from the gas", "definition": "The energy of the saddle less that of the reactants apart. It's negative where the saddle lies below the gas's level.", "eV": {"r²SCAN+rVV10": 0.39, "HSE06-D3(BJ)": 0.31, "rev-vdW-DF2": 0.48, "RPBE": 0.94, "ωB97M-V": 0.77}, "agreement": "The slab's 4 methods with dispersion agree on the sign, and span 0.46 eV, or 118% of r²SCAN+rVV10's value. RPBE, without dispersion, has the same sign as r²SCAN+rVV10.", "zero_point_term_to_add_eV": {"r²SCAN+rVV10": -0.04}}, {"quantity": "reverse barrier", "definition": "The energy of the saddle less that of the path's end.", "eV": {"r²SCAN+rVV10": 1.19, "HSE06-D3(BJ)": 1.26, "rev-vdW-DF2": 1.17, "RPBE": 1.15, "ωB97M-V": 1.55}, "agreement": "The slab's 4 methods with dispersion span 0.38 eV, or 32% of r²SCAN+rVV10's value.", "zero_point_term_to_add_eV": {"r²SCAN+rVV10": -0.08}}, {"quantity": "adsorption energy", "definition": "The energy of the path's start less that of the reactants apart. It's negative where the gas binds, before it reacts. Only places near the reacting sites were searched.", "eV": {"r²SCAN+rVV10": -0.8, "HSE06-D3(BJ)": -0.93, "rev-vdW-DF2": -0.67, "RPBE": -0.19, "ωB97M-V": -0.76}, "agreement": "The slab's 4 methods with dispersion agree on the sign, and span 0.26 eV, or 32% of r²SCAN+rVV10's value. RPBE, without dispersion, has the same sign as r²SCAN+rVV10.", "zero_point_term_to_add_eV": {"r²SCAN+rVV10": 0.07}}, {"quantity": "reaction energy", "definition": "The energy of the path's end less that of the reactants apart. It's negative where the step releases energy. The product is the minimum in which this path ends, and may not be the lowest.", "eV": {"r²SCAN+rVV10": -0.8, "HSE06-D3(BJ)": -0.95, "rev-vdW-DF2": -0.68, "RPBE": -0.21, "ωB97M-V": -0.79}, "agreement": "The slab's 4 methods with dispersion agree on the sign, and span 0.27 eV, or 34% of r²SCAN+rVV10's value. RPBE, without dispersion, has the same sign as r²SCAN+rVV10.", "zero_point_term_to_add_eV": {"r²SCAN+rVV10": 0.04}}], "rate_constants": {"about": "log₁₀ of rates in s⁻¹ over one saddle at one site, by harmonic transition-state theory. Each takes its method's energies, and r²SCAN+rVV10's quantum vibrations of the atoms that the zero-point terms cover, with those under 50 cm⁻¹ raised to that. The spread is that of the methods with dispersion. It isn't the whole error, since tunnelling, other paths, anharmonic motion and the other atoms' entropy are left out. None is given where a barrier is too low for the theory, or from a molecule that the method binds by under 3kT. They haven't been checked against measurements, and aren't rates of growth or etching.", "tables": [{"of": "From the gas over the saddle. It's for a free site and an ideal gas at 1 Torr, and holds while adsorbed molecules mostly desorb again. None is given where they would mostly fill the site.", "rates": [{"celsius": 400, "log10_per_second": {"r²SCAN+rVV10": -0.4, "HSE06-D3(BJ)": 0.1, "rev-vdW-DF2": -1.1, "RPBE": -4.6, "ωB97M-V": -3.3}, "spread_in_decades": 3.4}, {"celsius": 550, "log10_per_second": {"r²SCAN+rVV10": 0.2, "HSE06-D3(BJ)": 0.6, "rev-vdW-DF2": -0.4, "RPBE": -3.2, "ωB97M-V": -2.2}, "spread_in_decades": 2.8}, {"celsius": 700, "log10_per_second": {"r²SCAN+rVV10": 0.6, "HSE06-D3(BJ)": 1.0, "rev-vdW-DF2": 0.1, "RPBE": -2.2, "ωB97M-V": -1.3}, "spread_in_decades": 2.3}]}, {"of": "From the path's start over the saddle. The molecule can desorb instead, so this doesn't rank gases by how readily they react.", "rates": [{"celsius": 400, "log10_per_second": {"r²SCAN+rVV10": 4.1, "HSE06-D3(BJ)": 3.6, "rev-vdW-DF2": 4.4, "RPBE": null, "ωB97M-V": 1.6}, "spread_in_decades": 2.8}, {"celsius": 550, "log10_per_second": {"r²SCAN+rVV10": 5.6, "HSE06-D3(BJ)": 5.2, "rev-vdW-DF2": 5.8, "RPBE": null, "ωB97M-V": 3.6}, "spread_in_decades": 2.2}, {"celsius": 700, "log10_per_second": {"r²SCAN+rVV10": 6.6, "HSE06-D3(BJ)": 6.3, "rev-vdW-DF2": 6.8, "RPBE": null, "ωB97M-V": 4.9}, "spread_in_decades": 1.9}]}, {"of": "Backwards from the path's end over the saddle.", "rates": [{"celsius": 400, "log10_per_second": {"r²SCAN+rVV10": 4.2, "HSE06-D3(BJ)": 3.7, "rev-vdW-DF2": 4.4, "RPBE": 4.5, "ωB97M-V": 1.5}, "spread_in_decades": 2.9}, {"celsius": 550, "log10_per_second": {"r²SCAN+rVV10": 5.7, "HSE06-D3(BJ)": 5.3, "rev-vdW-DF2": 5.9, "RPBE": 6.0, "ωB97M-V": 3.5}, "spread_in_decades": 2.4}, {"celsius": 700, "log10_per_second": {"r²SCAN+rVV10": 6.8, "HSE06-D3(BJ)": 6.4, "rev-vdW-DF2": 7.0, "RPBE": 7.0, "ωB97M-V": 4.9}, "spread_in_decades": 2.1}]}]}, "states": {"about": "All of these are r²SCAN+rVV10's, unless a key names another method. An atom's number is its place in the cell, and a bonded neighbour is any atom within about 1.3 times the sum of the covalent radii, which at a saddle can be a mere contact. Energies count from the surface before the step, with any arriving gas far away. An imaginary wavenumber is from DFT's curvature along a direction that the optimiser's model gave, so its size is a lower limit. Stiff vibrations are the harmonic ones above 1300 cm⁻¹, of the atoms around the reacting bonds alone. A slab's gap and edges are those of the whole thin slab at its k-points, surface states and underside included, so they aren't the material's own. Those points omit Γ, so they can overstate even the slab's gap, and serve only to compare states. Where a molecule has no bound empty level, its LUMO is a state of its box. The dipole is the whole cell's, and is positive where its positive end is on top.", "in_order": [{"state": "the surface before the step", "is": "a minimum", "bonded_neighbours_Å": {"P4": "Ga8 2.31, In7 2.49, In16 2.56", "Ga8": "P4 2.31, P5 2.32, P20 2.34"}, "bader_charges_e": {"P4": -0.8, "Ga8": 0.81}, "gap_eV": {"r²SCAN+rVV10": 1.87, "HSE06-D3(BJ)": 2.31}, "band_edges_from_the_vacuum_eV": {"r²SCAN+rVV10": {"highest_filled": -5.66, "lowest_empty": -3.8}, "HSE06-D3(BJ)": {"highest_filled": -5.88, "lowest_empty": -3.57}}, "dipole_e_Å": -0.1}, {"state": "the arriving gas", "is": "a molecule of PH₃", "lengths_Å": {"P73–H74": 1.42}, "stiff_vibrations_per_cm": [2395, 2403, 2405], "bonded_neighbours_Å": {"P73": "H74 1.42, H75 1.42, H76 1.42", "H74": "P73 1.42"}, "bader_charges_e": {"P73": 1.52, "H74": -0.51}, "homo_lumo_gap_eV": {"r²SCAN+rVV10": 6.77, "HSE06-D3(BJ)": 6.92}}, {"state": "the path's start", "is": "a minimum", "energy_eV": -0.8, "lengths_Å": {"P73–Ga8": 2.49, "H74–P4": 3.66, "P73–H74": 1.41}, "stiff_vibrations_per_cm": [2428, 2458, 2467], "bonded_neighbours_Å": {"P4": "Ga8 2.35, In7 2.48, In16 2.55", "Ga8": "P4 2.35, P5 2.36, P20 2.38, P73 2.49", "P73": "H76 1.41, H74 1.41, H75 1.41, Ga8 2.49", "H74": "P73 1.41"}, "bader_charges_e": {"P4": -0.84, "Ga8": 0.86, "P73": 1.61, "H74": -0.49, "sum over the atoms from the gas": 0.15}, "gap_eV": {"r²SCAN+rVV10": 1.9, "HSE06-D3(BJ)": 2.34}, "dipole_e_Å": 0.33}, {"state": "the saddle", "is": "a saddle", "energy_eV": 0.39, "lengths_Å": {"P73–Ga8": 2.38, "H74–P4": 1.68, "P73–H74": 1.78}, "angles_deg": {"H74–P73–Ga8": 76, "P73–H74–P4": 122}, "imaginary_wavenumber_per_cm": 922, "stiff_vibrations_per_cm": [2367, 2430], "bonded_neighbours_Å": {"P4": "H74 1.68, Ga8 2.40, In7 2.48, In16 2.56", "Ga8": "P20 2.35, P5 2.36, P73 2.38, P4 2.40", "P73": "H75 1.41, H76 1.42, H74 1.78, Ga8 2.38", "H74": "P4 1.68, P73 1.78"}, "bader_charges_e": {"P4": -0.77, "Ga8": 0.87, "P73": 0.83, "H74": 0.04, "sum over the atoms from the gas": -0.11}, "gap_eV": {"r²SCAN+rVV10": 1.93, "HSE06-D3(BJ)": 2.37}, "dipole_e_Å": 0.08}, {"state": "the path's end", "is": "a minimum", "energy_eV": -0.8, "lengths_Å": {"P73–Ga8": 2.34, "H74–P4": 1.42, "P73–H74": 3.89}, "stiff_vibrations_per_cm": [2368, 2379, 2405], "bonded_neighbours_Å": {"P4": "H74 1.42, Ga8 2.43, In7 2.50, In16 2.57", "Ga8": "P73 2.34, P5 2.36, P20 2.41, P4 2.43", "P73": "H75 1.42, H76 1.42, Ga8 2.34", "H74": "P4 1.42"}, "bader_charges_e": {"P4": -0.13, "Ga8": 0.88, "P73": 0.72, "H74": -0.48, "sum over the atoms from the gas": -0.78}, "gap_eV": {"r²SCAN+rVV10": 1.93, "HSE06-D3(BJ)": 2.39}, "dipole_e_Å": -0.17}]}, "structures": {"about": "Positions in Å of the reacting groups and the atoms that hold them, with the vacuum along +z. The slab is periodic in its plane, so two bonded atoms may be printed a cell apart. The minima and saddles are r²SCAN+rVV10's.", "the path's start": "P4 2.18 4.15 15.71; P5 5.87 3.99 15.57; In7 0.06 5.27 15.09; Ga8 4.06 5.44 15.15; In16 2.02 2.82 13.55; P20 4.02 7.14 13.49; P73 4.21 6.71 17.28; H74 3.95 5.89 18.40; H75 3.29 7.75 17.52; H76 5.41 7.32 17.68", "the saddle": "P4 2.17 4.27 15.51; P5 5.84 4.00 15.56; In7 -0.04 5.32 15.08; Ga8 4.14 5.60 15.20; In16 2.02 2.71 13.49; P20 4.04 7.19 13.47; P73 3.62 6.05 17.47; H74 2.66 4.60 17.08; H75 2.69 7.11 17.54; H76 4.59 6.51 18.40", "the path's end": "P4 2.17 4.41 15.35; P5 5.84 3.96 15.59; In7 -0.14 5.34 15.09; Ga8 4.24 5.69 15.46; In16 2.03 2.74 13.40; P20 4.04 7.13 13.54; P73 4.17 6.66 17.58; H74 2.14 3.54 16.46; H75 3.70 7.93 17.14; H76 5.54 7.06 17.52"}, "run_times": ["relaxations with the learned potential PET-MAD and D3(BJ) (72 atoms): 36 s on 8 vCPUs (AMD EPYC).", "search for the step's paths with the learned potential PET-MAD and D3(BJ) (76 atoms): 1,883 s on 16 vCPUs (AMD EPYC).", "r²SCAN+rVV10 relaxation in our DFT code, with the learned potential PET-MAD choosing the steps, 2 runs (72 to 76 atoms): 52 to 72 s each on 16 vCPUs (Intel Xeon).", "r²SCAN+rVV10 single point in our DFT code, with a search for lower electronic states, 5 runs (72 to 76 atoms): 103 to 197 s each on 16 vCPUs (AMD EPYC, Intel Xeon).", "r²SCAN+rVV10 relaxation of a molecule in our DFT code, with the learned potential PET-MAD choosing the steps, 2 runs (4 atoms): 12 to 22 s each on 8 vCPUs (AMD EPYC).", "r²SCAN+rVV10 single point of a molecule in our DFT code, with a search for lower electronic states (4 atoms): 16 s on 8 vCPUs (AMD EPYC).", "r²SCAN+rVV10 search for saddles and their ends in our DFT code, with the learned potential PET-MAD choosing the steps (76 atoms): 918 s on 16 vCPUs (Intel Xeon).", "rev-vdW-DF2 single point of a molecule in our DFT code, with a search for lower electronic states (4 atoms): 9 s on 8 vCPUs (AMD EPYC).", "RPBE single point of a molecule in our DFT code, with a search for lower electronic states (4 atoms): 6 s on 8 vCPUs (AMD EPYC).", "HSE06-D3(BJ) single point of a molecule in our DFT code, with a search for lower electronic states (4 atoms): 10 s on 8 vCPUs (AMD EPYC).", "ωB97M-V single point of a molecule in our DFT code, with a search for lower electronic states (4 atoms): 29 s on 8 vCPUs (AMD EPYC).", "rev-vdW-DF2 single point in our DFT code, with a search for lower electronic states (72 atoms): 62 s on 16 vCPUs (AMD EPYC).", "RPBE single point in our DFT code, with a search for lower electronic states (72 atoms): 67 s on 16 vCPUs (Intel Xeon).", "HSE06-D3(BJ) single point in our DFT code, with a search for lower electronic states (72 atoms): 621 s on 16 vCPUs (Intel Xeon 6975P-C).", "ωB97M-V single point in our DFT code, with a search for lower electronic states (72 atoms): 1,395 s on 16 vCPUs (AMD EPYC).", "rev-vdW-DF2 single points on 3 structures in our DFT code, with a search for lower electronic states (76 atoms): 151 s on 16 vCPUs (AMD EPYC).", "RPBE single points on 3 structures in our DFT code, with a search for lower electronic states (76 atoms): 230 s on 16 vCPUs (Intel Xeon 6975P-C).", "HSE06-D3(BJ) single points on 3 structures in our DFT code, with a search for lower electronic states (76 atoms): 1,905 s on 16 vCPUs (Intel Xeon).", "ωB97M-V single points on 3 structures in our DFT code, with a search for lower electronic states (76 atoms): 11,618 s on 16 vCPUs (Intel Xeon).", "r²SCAN+rVV10 force constants by finite differences in our DFT code, 4 runs (72 to 76 atoms): 440 to 2,063 s each on 16 vCPUs (AMD EPYC, Intel Xeon).", "r²SCAN+rVV10 force constants by finite differences in our DFT code (4 atoms): 36 s on 8 vCPUs (AMD EPYC)."]}